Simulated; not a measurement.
{"formula": "Ti3InO", "space_group": "Pm-3m", "property": "plasma frequency and Fermi velocity", "method": {"name": "r²SCAN", "program": "The DFT code and BoltzTraP2 26.3.1", "known_error": "In our tests on 28 metals, its plasma frequencies missed the measured ones by 13% in the median and were mostly too high, most of all in the magnets Fe and FeSn, at 1.7 and 2.6 times the measured."}, "notes": ["BoltzTraP2 interpolated the bands from 110 irreducible k-points. The sums over the Fermi surface are at 300 K, without spin–orbit coupling. The plasma frequency is Drude's, unscreened. All electrons are taken to have one mean free path λ, which isn't calculated. Correlations that make electrons heavier are left out.", "These are the figures of the magnetic order that is given, and can change much with that order.", "The remaining notes are on the crystal's structure and ground state.", "r²SCAN can give a metal moments that are too large, or that the real one lacks, and can choose the wrong order."], "caution": "The crystal's structure or ground state is in some doubt; see the notes after the results.", "structure": {"cell": {"a": 4.201}, "sites": [["Ti", "3c", 0, 0.5, 0.5], ["In", "1a", 0, 0, 0], ["O", "1b", 0.5, 0.5, 0.5]], "relaxed_in": "r²SCAN", "starting_structure": "a calculated one from the Open Quantum Materials Database"}, "values": {"plasma_frequency_eV": 3.89, "rms_fermi_velocity_1e5_m_per_s": 3.7, "resistivity_times_mean_free_path_1e-16_ohm_m2": 12.2, "spin_polarisation_of_current_percent": 13}, "ground_state": {"method": "r²SCAN", "program": "dft", "energy_above_hull_meV_per_atom": 52, "magnetic_order": "ferromagnetic", "kind_of_order_is_decided_in_this_method": false}, "notes_on_the_results": {"notes": ["The mean plasma frequency is 2.93 eV for the majority spin and 2.56 eV for the minority spin, which add in squares. In these sums the two spins have 0.36 and 0.27 states per eV and atom, with root-mean-square velocities of 3.67 and 3.74 × 10⁵ m/s. With one relaxation time, the current's spin polarisation is 13%, in favour of the majority spin.", "The remaining notes are on the crystal's structure and ground state.", "Another structure of this formula, one from OQMD in space group Cmcm, lies 26 meV per atom below the crystal.", "The magnetic order is undecided, since the lowest states are too close to rank with confidence."]}, "run_times": {"this_property": ["r²SCAN single point with band energies, 2 runs (5 atoms, 12×12×12 k-mesh, spin-polarised): 14 s (bands at 110 k-points) and 19 s (bands at 56 k-points) on 4 vCPUs (AMD EPYC).", "r²SCAN single point with band energies (5 atoms, 12×12×12 k-mesh, bands at 320 k-points, spin-polarised): 11 s on 16 vCPUs (AMD EPYC).", "BoltzTraP2, band interpolation and Boltzmann transport, 2 runs (5 atoms, 7 bands): 6 s (56 irreducible k-points) and 6 s (110 irreducible k-points) on 4 vCPUs (AMD EPYC).", "Together these used 5.9 vCPU-minutes."]}}